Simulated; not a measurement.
{"formula": "Ag2HgI4", "space_group": "I-4", "property": "piezoelectric response", "method": {"name": "r²SCAN+rVV10, from the Berry phases and stresses of strained cells, the Born charges and the vibrations at Γ, at 0 K, with the response to a field in r²SCAN", "program": "dft", "known_error": "In our tests of r²SCAN on three crystals like wurtzite, d₃₃ was 2 to 20% from the measured one, and a soft crystal's coefficients, or those whose electrons' and atoms' parts largely cancel, can be much further off."}, "notes": ["The coefficients are the independent ones of one domain, in Voigt's notation, with x along a and y in the plane of a and b. e is for a held strain, and d for a free crystal. Both change sign in the inverted crystal.", "The values leave out spin–orbit coupling.", "The remaining notes are on the crystal's structure and ground state.", "r²SCAN+rVV10 puts Cu's and Ag's filled d levels too high, so such a compound's gap is typically 1 to 2 eV too narrow, and can close.", "With spin–orbit coupling a gap in r²SCAN+rVV10 is usually too narrow, so it needn't be nearer the real one than the gap without."], "values": {"largest_longitudinal_e_C_per_m2": 0.37, "largest_longitudinal_d_pC_per_N": 23.8, "largest_shear_d_pC_per_N": 44.7, "size_of_hydrostatic_d_pC_per_N": 0.0, "largest_longitudinal_g_mV_m_per_N": 260, "largest_thickness_coupling_k2_percent": 5.5, "largest_shear_thickness_coupling_k2_percent": 15.6, "largest_clamped_film_e31f_C_per_m2": 0.38, "largest_harvesting_figure_GPa": 1.7, "e_C_per_m2": {"e14": 0.33, "e15": 0.04, "e31": 0.01, "e36": 0.31}, "d_pC_per_N": {"d14": 44.4, "d15": 5.8, "d31": 0.4, "d36": 34.3}, "elastic_constants_GPa": {"C11": 24.5, "C12": 19.1, "C13": 17.4, "C33": 22.5, "C44": 7.4, "C66": 9.0, "C16": 0.3}}, "structure": {"cell": {"a": 6.344, "c": 12.636}, "sites": [["Ag", "2a", 0, 0, 0], ["Ag", "2c", 0, 0.5, 0.25], ["Hg", "2b", 0, 0, 0.5], ["I", "8g", 0.23, 0.2703, 0.635]], "relaxed_in": "r²SCAN+rVV10", "starting_structure": "a measured one from the Crystallography Open Database"}, "ground_state": {"method": "r²SCAN+rVV10", "program": "dft", "energy_above_hull_meV_per_atom": 5, "magnetic_order": "none"}, "notes_on_the_results": {"notes": ["The longitudinal e is largest in size along (x, y, z) = (0.61, 0.55, 0.58), at +0.37 C/m². Of that, −0.37 comes from the electrons with the atoms held, and +0.74 from the atoms' shifts.", "A plate's most nearly longitudinal thickness vibration has a coupling k² of up to 5.5%, with the plate's normal along (x, y, z) = (0.59, 0.53, 0.61). Along it, the static permittivity with the cell held is 8.8, and the stiffness against stretching is 30 GPa. A shear thickness vibration's k² is up to 15.6%, with the normal along (x, y, z) = (0.75, 0.66, 0.00). Its motion is along (x, y, z) = (0.00, 0.00, 1.00), with an e of 0.33 C/m² in size and a stiffness at zero field of 7.4 GPa. The static permittivity along that normal is 9.0.", "In a film that its substrate holds in the plane, the transverse coefficient e₃₁,f, which is the charge on its faces for a stretch in the plane, is up to 0.38 C/m² in size, with the film's normal along (x, y, z) = (0.60, 0.55, 0.58). With that normal, e₃₁,f is −0.38 C/m² for a stretch along (x, y, z) = (0.76, −0.17, −0.63), against −0.35 for one across that. Of the −0.38, +0.38 comes from the electrons with the atoms held, and −0.76 from the atoms' shifts. The harvesting figure e₃₁,f²/ε is up to 1.7 GPa, with the normal along (x, y, z) = (0.60, 0.54, 0.59), where the film's relative permittivity is 9.3.", "In size, the largest longitudinal d is 23.8 pC/N, along (x, y, z) = (0.61, 0.55, 0.58). The largest voltage coefficient g of a plate with electrodes on its faces, which is d over the free crystal's permittivity, both along its normal, is 260 mV m/N, along (x, y, z) = (0.60, 0.54, 0.59). The largest shear coefficient of any cut is 44.7 pC/N in size, with the field along (x, y, z) = (0.07, 1.00, 0.00), and the shear in the plane normal to the field. The crystal isn't polar, so an equal pressure on all sides gives no polarisation."]}, "run_times": {"this_property": ["r²SCAN+rVV10 finite-difference Γ-point phonons with their ground state (7 atoms, 75 k-points): 49 s on 16 vCPUs (AMD EPYC).", "r²SCAN DFPT permittivity and Born charges with their ground state (7 atoms, 75 k-points, further k-points of its own for the field's response): 31 s on 16 vCPUs (AMD EPYC).", "r²SCAN+rVV10 single point with Berry-phase polarisation, 3 runs (7 atoms, 6×6×6 k-mesh): 27 to 46 s each on 4 vCPUs, summing to 1.8 min.", "r²SCAN+rVV10 single point with Berry-phase polarisation, 2 runs (7 atoms, 6×6×6 k-mesh): 19 to 21 s each on 16 vCPUs (AMD EPYC).", "Together these used 39 vCPU-minutes."]}}